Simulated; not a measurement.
{"material": "amorphous Y₅₃Hf₄₇ oxide", "family": "amorphous high-κ oxides", "design": {"base": "Y", "second": "Hf", "second_percent": 47, "third": null, "third_percent": 0, "fourth": null, "fourth_percent": 0, "nitrogen": 0}, "nominal_atomic_percent": {"Hf": 17.18, "O": 63.44, "Y": 19.38}, "method": "One cell of this glass, which learned potentials quenched from the melt and DFT then relaxed. One cell's values scatter about the glass's. Springs kept the hot anions from pairing. So fast a quench leaves more disorder than a real glass has, and the composition may really crystallise or unmix. VASP then calculated the cells in r²SCAN+rVV10 at one k-point, without spin. A cell counts as relaxed if no force is over 0.15 eV/Å. A learned potential proposes how the ions follow a strain or a field, and directions in which it slides are pinned. That can leave one cell's modulus a fifth too high. The moduli are Voigt's averages, an upper bound. Neighbours are counted within 1.32 times the cation's usual distance to its three nearest anions, and their means are over the cations. The mean bond length averages each kind of bond's median. The formation energy is from the elements' crystals and molecules, whose runs had their own cutoff and k-meshes, with no correction. The electrons' responses are plain r²SCAN's. The spectrum is of independent electrons on a finer mesh, with the empty bands raised by HSE06's shift. Tauc's line is fitted where α is 30,000 to 200,000 per cm, and no gap is given where it ends well below the cells' lowest transitions. The index is at 633 nm, from ε∞ in a finite field, with that spectrum's dispersion.", "check_against_measurements": {"summary": "Against measurements on dense films and bulk glasses of oxides and oxynitrides, this method's mean error, and its root-mean-square error in a change, were: density 1% low and 5% (45 cases); Young's modulus 18% low and 21% (29 cases); index 1% high and 3% (34 cases); dielectric constant κ 3% low and 37% (76 cases); Tauc gap 13% low and 23% (31 cases, and 1 with no value). Over amorphous materials of all sorts, they were 1% high and 2% for 50 bond lengths, and 1% high and 13% for 53 coordination numbers. No formation energy or thermal conductivity was compared.", "properties": {"density": {"bar": "met", "least_change_taken_as_resolved": "12%"}, "Young's modulus": {"bar": "missed, with an error in a change of 21% (23% among films), against a bar of 11% and 64% for predicting no change", "least_change_taken_as_resolved": "26%"}, "refractive index": {"bar": "missed, with an error in a change of 4.1% among films, against a bar of 3.5% and 19% for predicting no change", "least_change_taken_as_resolved": "7%"}, "dielectric constant κ": {"bar": "missed, with an error in a change of 37% (45% among films), against a bar of 15% and 90% for predicting no change", "least_change_taken_as_resolved": "57%"}, "Tauc gap": {"bar": "missed, with an error in a change of 23%, against a bar of 9% and 39% for predicting no change", "least_change_taken_as_resolved": "26%"}, "mean bond length": {"bar": "missed, with an error in a change of 2.7% among films, against a bar of 2% and 22% for predicting no change", "least_change_taken_as_resolved": "4%"}, "mean coordination number": {"bar": "missed, with an error in a change of 13% (15% among films), against a bar of 10% and 69% for predicting no change", "least_change_taken_as_resolved": "17%"}}}, "atoms_in_the_cell": {"Hf": 18, "O": 66, "Y": 20}, "density_g_per_cm3": 7.178, "youngs_modulus_gpa": 120.693, "mean_coordination": 6.342, "mean_bond_length_angstrom": 2.212, "formation_energy_ev_per_atom": -3.804, "static_dielectric_constant": 19.727, "refractive_index": 2.026, "tauc_gap_ev": 5.539, "bulk_modulus_gpa": 114.392, "shear_modulus_gpa": 45.574, "electronic_dielectric_constant": 3.991, "hse06_gap_between_levels_at_gamma_ev": 5.341, "failures": [], "structure_from_the_learned_potential": {"cubic_cell_side_angstrom": 11.224, "positions_angstrom": {"Hf": [[1.468, 8.558, 2.081], [10.615, 2.31, 10.886], [3.778, 7.63, 0.004], [7.952, 9.491, 4.215], [9.513, 10.802, 9.358], [10.699, 0.016, 3.864], [7.742, 1.75, 4.781], [6.474, 6.676, 8.563], [3.578, 5.64, 2.735], [0.151, 3.465, 2.686], [9.443, 9.944, 1.188], [9.701, 7.664, 10.049], [4.887, 2.155, 1.893], [7.317, 10.038, 7.324], [8.763, 5.277, 5.707], [2.553, 10.341, 5.298], [2.232, 2.599, 5.905], [5.002, 1.57, 7.148]], "O": [[0.433, 7.467, 3.375], [11.191, 10.024, 2.136], [9.623, 3.179, 1.433], [10.29, 6.434, 0.4], [5.519, 4.895, 8.676], [3.422, 7.829, 2.181], [5.885, 0.586, 0.874], [8.362, 2.81, 10.41], [5.499, 6.354, 2.895], [9.526, 3.701, 7.137], [4.493, 3.866, 2.936], [7.896, 5.841, 1.581], [7.537, 5.993, 7.028], [4.828, 7.004, 7.092], [7.76, 3.79, 4.787], [6.167, 8.75, 8.638], [8.993, 8.978, 8.361], [6.219, 8.995, 3.205], [11.127, 7.087, 8.757], [0.017, 10.448, 8.191], [1.38, 3.356, 4.317], [5.482, 10.87, 7.514], [3.146, 8.196, 9.432], [3.429, 0.86, 5.992], [4.001, 3.294, 6.517], [2.529, 10.061, 0.769], [1.604, 7.586, 0.282], [1.002, 0.928, 10.612], [1.668, 4.701, 6.623], [9.932, 9.677, 5.043], [4.922, 2.022, 9.06], [0.274, 1.433, 2.68], [8.011, 6.43, 4.239], [0.948, 3.144, 0.798], [9.71, 1.482, 4.896], [10.633, 9.474, 10.658], [4.263, 9.291, 5.312], [7.227, 8.61, 5.888], [7.194, 11.067, 5.211], [0.933, 0.491, 5.292], [1.32, 2.247, 7.625], [2.217, 9.956, 3.421], [5.138, 9.121, 0.443], [3.305, 10.999, 9.178], [8.254, 8.825, 11.192], [3.286, 6.169, 4.637], [1.823, 9.059, 6.618], [5.547, 6.638, 10.692], [6.757, 2.093, 3.055], [3.741, 0.828, 2.78], [9.447, 0.492, 0.145], [6.776, 2.132, 6.573], [10.319, 4.803, 3.83], [8.721, 8.544, 2.504], [8.219, 6.351, 9.665], [3.584, 2.309, 0.365], [10.784, 4.176, 10.041], [8.795, 0.257, 7.344], [10.556, 6.327, 6.172], [2.7, 4.394, 9.46], [7.484, 0.057, 9.398], [1.483, 5.136, 2.401], [3.453, 5.63, 0.612], [10.127, 1.545, 9.031], [6.313, 3.523, 0.869], [8.776, 11.153, 2.823]], "Y": [[9.692, 6.603, 2.714], [8.136, 2.349, 8.339], [3.641, 5.191, 7.507], [5.439, 7.465, 4.909], [4.397, 9.968, 2.391], [1.257, 5.321, 0.061], [1.943, 0.871, 1.421], [6.776, 4.581, 2.983], [4.099, 9.033, 7.656], [11.175, 4.9, 7.954], [7.799, 1.705, 1.064], [4.794, 4.337, 10.61], [1.054, 5.722, 4.727], [1.586, 9.829, 9.928], [5.462, 10.866, 10.105], [6.777, 7.735, 1.298], [2.637, 1.985, 9.505], [10.789, 1.084, 6.938], [8.701, 4.808, 11.134], [10.845, 8.547, 6.924]]}}, "structure_relaxed_by_dft": {"cubic_cell_side_angstrom": 11.184, "positions_angstrom": {"Hf": [[1.463, 8.525, 2.072], [10.566, 2.298, 10.862], [3.77, 7.591, 11.181], [7.937, 9.44, 4.207], [9.483, 10.772, 9.336], [10.667, 0.021, 3.847], [7.713, 1.737, 4.76], [6.435, 6.664, 8.539], [3.556, 5.629, 2.716], [0.142, 3.463, 2.668], [9.409, 9.908, 1.184], [9.657, 7.64, 10.008], [4.849, 2.143, 1.905], [7.296, 10.019, 7.299], [8.752, 5.254, 5.69], [2.557, 10.325, 5.263], [2.229, 2.602, 5.865], [4.98, 1.593, 7.13]], "O": [[0.424, 7.465, 3.388], [11.161, 9.995, 2.116], [9.57, 3.171, 1.439], [10.241, 6.424, 0.41], [5.49, 4.875, 8.623], [3.409, 7.795, 2.174], [5.828, 0.542, 0.909], [8.317, 2.788, 10.379], [5.475, 6.332, 2.865], [9.511, 3.683, 7.103], [4.461, 3.853, 2.937], [7.865, 5.805, 1.59], [7.527, 5.971, 7.018], [4.829, 7.001, 7.059], [7.738, 3.772, 4.768], [6.138, 8.745, 8.635], [8.967, 8.949, 8.333], [6.212, 8.954, 3.192], [11.116, 7.069, 8.748], [0.024, 10.406, 8.168], [1.393, 3.342, 4.264], [5.468, 10.856, 7.495], [3.156, 8.132, 9.377], [3.419, 0.859, 6.001], [4.014, 3.303, 6.437], [2.549, 10.011, 0.755], [1.595, 7.575, 0.263], [0.977, 0.9, 10.583], [1.667, 4.652, 6.574], [9.911, 9.646, 5.034], [4.881, 2.061, 9.039], [0.249, 1.431, 2.644], [7.973, 6.438, 4.241], [0.948, 3.143, 0.786], [9.68, 1.481, 4.874], [10.592, 9.434, 10.63], [4.263, 9.277, 5.269], [7.207, 8.571, 5.885], [7.184, 11.015, 5.217], [0.948, 0.525, 5.247], [1.328, 2.242, 7.601], [2.201, 9.93, 3.39], [5.13, 9.067, 0.438], [3.296, 10.94, 9.146], [8.212, 8.808, 11.137], [3.279, 6.141, 4.635], [1.827, 9.044, 6.59], [5.535, 6.594, 10.641], [6.708, 2.075, 3.05], [3.707, 0.832, 2.824], [9.416, 0.498, 0.152], [6.761, 2.123, 6.549], [10.272, 4.784, 3.85], [8.704, 8.502, 2.488], [8.184, 6.325, 9.624], [3.552, 2.28, 0.37], [10.721, 4.168, 10.011], [8.775, 0.265, 7.326], [10.537, 6.301, 6.169], [2.649, 4.382, 9.402], [7.463, 0.078, 9.375], [1.45, 5.155, 2.387], [3.436, 5.593, 0.602], [10.099, 1.551, 9.003], [6.273, 3.496, 0.862], [8.737, 11.105, 2.817]], "Y": [[9.663, 6.569, 2.702], [8.11, 2.352, 8.305], [3.629, 5.19, 7.444], [5.447, 7.428, 4.883], [4.404, 9.944, 2.379], [1.237, 5.314, 0.035], [1.931, 0.845, 1.422], [6.736, 4.551, 2.977], [4.078, 9.024, 7.61], [11.165, 4.871, 7.942], [7.741, 1.678, 1.054], [4.752, 4.275, 10.544], [1.05, 5.71, 4.705], [1.572, 9.749, 9.888], [5.446, 10.781, 10.072], [6.755, 7.692, 1.296], [2.602, 1.948, 9.469], [10.764, 1.075, 6.917], [8.647, 4.785, 11.094], [10.81, 8.51, 6.897]]}}, "run_times": ["melt and quench on the learned potential PET-MAD-S 1.6 (with VASP's single points, to correct its pressure), 6 runs (96 to 104 atoms): 7,517 to 14,075 s each on 4 vCPUs (AMD EPYC).", "r²SCAN+rVV10 relaxation in VASP, 6 runs (96 to 104 atoms): 534 to 1,847 s each on 16 vCPUs (AMD EPYC).", "r²SCAN response to a field in VASP, 4 runs (101 to 104 atoms): 2,199 to 3,174 s each on 16 vCPUs (AMD EPYC).", "r²SCAN+rVV10 force constants in VASP, 4 runs (101 to 104 atoms): 855 to 1,377 s each on 16 vCPUs (AMD EPYC).", "r²SCAN+rVV10 elastic constants in VASP, 6 runs (96 to 104 atoms): 1,098 to 2,116 s each on 16 vCPUs (AMD EPYC, Intel Xeon).", "HSE06 levels in VASP, 4 runs (101 to 104 atoms): 372 to 574 s each on 16 vCPUs (AMD EPYC).", "r²SCAN optical spectrum in VASP, 4 runs (101 to 104 atoms): 702 to 1,374 s each on 16 vCPUs (AMD EPYC, Intel Xeon)."]}